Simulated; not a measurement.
{"film": "amorphous In–Ga–Zn oxide (In:Ga:Zn = 4:1:1)", "defect": "one H in an oxygen vacancy", "method": "Plane-wave PAW DFT in VASP 6.6.1, with the potentials In_d, Ga_d_GW, Zn, O and H, at 450 eV, in a periodic amorphous cell of about 72 metal atoms, made self-consistent at the one k-point (¼, ¼, ¼). Each run begins with a rough one in PBEsol, which in a charged cell gives a BRMIX warning, as it starts from neutral atoms. Every run is a single point at a structure that r²SCAN relaxed in our DFT code, in a cell that a learned potential had quenched. A defect's structure is a minimum from a search about one site. It needn't be the lowest there, nor its charge the stable one. The cell has one defect for about 100 O, and a uniform background cancels any charge. Its O are matched to the perfect film's by the least movement, which also names any vacant site, and a distance from the defect is from the nearest of that site and its H. r²SCAN and LAK are meta-GGAs, and HSE06 is a screened hybrid. A shift is a core electron's binding energy, as XPS sees it, less its element's mean in the perfect cell. An initial-state shift has no hole, and is that of the depth of r²SCAN's 1s level, for the metals too. A shift with the hole comes from the cost in total energy of taking an electron from one atom's O 1s, In 3d, Ga 2p or Zn 2p shell and out of the cell, while the valence electrons relax, without spin, and the atoms and the other core electrons are held. That cost less the 1s level's depth is set against its mean over eight O, or two atoms of that metal, drawn at random from the perfect cell, and the difference is added to the initial-state shift. A defect's cell is aligned with the perfect one on the levels of the half of the atoms that lie furthest from the defect. The atoms described are any hydroxyl's O, the nearest metal to any H on metal and, where electrons are trapped, the nearby metal or pair of metals whose spheres gain most s electrons in r²SCAN. Beside an H, those must also match the metals that hold the electrons in our DFT code. If that leaves no O or no metal, the most changed one is added, which is that within 4 Å whose 1s level the defect moves most, up or down. In, Ga and Zn count as bonded to O within 2.65, 2.35 and 2.5 Å, and to H within 2.45, 2.2 and 2.25, and H to O within 1.3.", "film's_making": "The film is modelled by 7 cubic, periodic and stoichiometric cells of 174 atoms, with no surface and no hydrogen of their own. A learned potential cooled each from a melt, at 10 K/ps from 1,900 to 700 K, at no pressure. 1 more of this film's cells was dropped for beginning to crystallise. r²SCAN relaxed the cells to zero pressure, though a cube keeps a shear stress of about 1 GPa, and aged them: it put a vacancy (neutral, and +2) or a proton at each O, or a hydride beside each metal atom, relaxed, undid that and relaxed again, and kept any form that was over 0.04 eV lower with no O–O or metal–metal bond. A wider search can still find lower ones. A sputtered or ALD film isn't made so, and its structure may differ.", "known_errors": "An initial-state shift can have the wrong sign beside a defect: in our first 450 or so defects, r²SCAN's hole added 0.4 to 1.0 eV at a hydroxyl, and took 0.3 to 1.0 eV from a metal with trapped electrons, 0.2 ± 0.1 from a hydride's metal and 0.1 ± 0.2 from an O beside a vacancy. Beside a charged defect that was alone, with no free carriers, the shifts would be roughly 0.2 eV higher for each positive charge and lower for each negative one, which can be 100% of them, and that isn't added. The few drawn atoms leave the zero of the shifts with a hole unsure by about 0.04 eV, or 8% of a shift of 0.5 eV. In five defects' cells, a cutoff of 600 eV or four k-points moved r²SCAN's shifts by at most 0.01 eV, or 2% of their mean size. Between gases, such shifts were within about 5% of those of PySCF with all electrons, though each metal had only two or three gases. No larger cell was tried, and no second code has repeated a film.", "lab_check": "Against hydroxyls' measured O 1s shifts in eight crystalline hydroxides and oxyhydroxides, r²SCAN's were 14% (0.16 eV) off on average, mostly too small, which passes our bar of 25%. LAK's and HSE06's were 12% off. In amorphous InGaZnO₄, ZnGa₂O₄ and ZnAl₂O₄, seven separations of O 1s from a metal's line, less the same in that metal's own oxide, were 92% (0.23 eV) off in r²SCAN, which misses that bar, though the sources themselves scatter by 0.1 to 0.3 eV. The shifts of metal–metal bonds in GaSe and InSe had the right sign and were 33% too small, but are too few for a test. No shift at a vacancy or a hydride was checked.", "series": "XPS shifts: single H atoms in oxygen vacancies in amorphous In–Ga–Zn oxide (In:Ga:Zn = 4:1:1)", "cell": {"name": "cell 7, site 169, from a later search", "atoms_with_no_defect": "In48 Ga12 Zn12 O102", "side_Å": 13.24, "film's_density_g/cm³": 6.37}, "charge": "−1", "hydrogen_is": "H on metal", "metals_about_the_vacant_site_in_the_perfect_film": "In4", "atoms_within_4_Å_of_the_defect_or_described_below,_by_their_numbers_in_this_cell,_xyz_in_Å": "the vacant site: -0.35 -0.15 0.94; H 173: 0.00 0.00 0.00; In 1: -1.88 0.74 0.66; In 33: -0.37 -1.68 -0.98; In 20: 1.99 0.29 0.10; In 45: -1.04 -0.47 2.91; O 151: 1.57 -1.12 -1.42; O 167: -2.43 -0.96 -0.60; O 95: 1.99 0.14 2.20; O 149: -1.61 1.77 -1.27; O 87: 1.69 2.18 -0.84; O 92: 0.23 -3.19 0.47; In 24: 0.19 2.15 -2.29; O 94: 0.98 2.74 1.84; O 122: 0.39 -1.62 3.83; O 154: -0.97 1.53 3.78; Ga 52: -0.69 2.88 2.54; O 120: -2.43 -2.76 1.92; O 82: -2.15 2.87 1.37; O 132: -3.86 0.36 1.44; O 84: -1.25 -0.37 -3.40; In 34: 2.37 -1.80 2.94; In 25: -3.02 0.21 -2.42; O 131: 3.08 -2.19 0.98; Ga 50: -1.24 -3.99 1.26; O 105: 1.44 1.04 -3.56", "about_this_form": ["In r²SCAN this form's highest filled level lies over the conduction edge or within 0.3 eV of it, so in a larger cell the band may take its electrons.", "Its H is bonded as at charge +1, and metals nearby trap the two further electrons. Except in Ga-rich films with no In, such forms nearly always lie over their site's form at +1 in HSE06, even with the Fermi level at the conduction edge."], "atoms": [{"line": "O 1s of atom 95", "is": "the most changed O within 4 Å", "neighbours_(and_how_many_O_each_metal_has)": "In at 2.10 Å (4 O), In at 2.11 Å (5 O), In at 2.11 Å (5 O)", "from_the_defect_Å": 2.68, "in_the_perfect_film": "In at 2.08 Å (6 O), In at 2.08 Å (5 O), In at 2.08 Å (5 O)", "moved_from_there_Å": 0.33, "initial-state_shift_in_r²SCAN_eV": -0.29, "of_which_the_change_from_the_perfect_film_eV": 0.4, "shift_with_the_hole_eV": {"r²SCAN": -0.38, "LAK": -0.39, "HSE06": -0.39}}, {"line": "In 3d of atom 33", "is": "the nearest metal to an H on metal", "neighbours": "O at 2.07, 2.11, 2.18 and 2.21 Å; H at 1.98 Å; nearest metal In at 3.26 Å", "from_the_defect_Å": 1.98, "in_the_perfect_film": "O at 2.05, 2.14, 2.15, 2.18 and 2.26 Å; nearest metal Ga at 3.22 Å", "moved_from_there_Å": 0.29, "initial-state_shift_in_r²SCAN_eV": 0.47, "of_which_the_change_from_the_perfect_film_eV": 0.22, "shift_with_the_hole_eV": {"r²SCAN": 0.25, "LAK": 0.23, "HSE06": 0.26}}, {"line": "In 3d of atom 45", "is": "a metal with a share of the trapped electrons", "neighbours": "O at 2.05, 2.18 and 2.24 Å; nearest metal In at 2.69 Å", "from_the_defect_Å": 2.12, "in_the_perfect_film": "O at 2.06, 2.17, 2.18, 2.21, 2.22 and 2.44 Å; nearest metal In at 3.06 Å", "moved_from_there_Å": 0.3, "s_electrons_gained_in_r²SCAN": 0.23, "initial-state_shift_in_r²SCAN_eV": 0.33, "of_which_the_change_from_the_perfect_film_eV": 0.13, "shift_with_the_hole_eV": {"r²SCAN": -0.19, "LAK": -0.23, "HSE06": -0.19}}, {"line": "In 3d of atom 1", "is": "a metal with a share of the trapped electrons", "neighbours": "O at 2.17, 2.18, 2.20 and 2.26 Å; H at 2.12 Å; nearest metal In at 2.69 Å", "from_the_defect_Å": 1.79, "in_the_perfect_film": "O at 2.10, 2.13, 2.14, 2.16, 2.19 and 2.21 Å; nearest metal In at 2.97 Å", "moved_from_there_Å": 0.41, "s_electrons_gained_in_r²SCAN": 0.09, "initial-state_shift_in_r²SCAN_eV": 0.47, "of_which_the_change_from_the_perfect_film_eV": 0.61, "shift_with_the_hole_eV": {"r²SCAN": -0.04, "LAK": -0.09, "HSE06": -0.06}}], "other_atoms_within_4_Å": {"columns": "the atom (and its neighbours), its distance from the defect in Å, its initial-state shift in r²SCAN, and the change in that from the perfect film, in eV", "rows": ["In 20 (4 O and 1 H, was 6 O) 2.02 -0.11 0.12", "O 151 (In2Zn) 2.39 -0.63 -0.28", "O 167 (In4) 2.67 0.09 0.14", "O 149 (In4) 2.71 0.54 0.36", "O 87 (In2Zn) 2.88 -0.27 0.06", "O 92 (In2Ga) 3.13 0.37 0.02", "In 24 (5 O) 3.15 0.23 0.22", "O 94 (InGaZn, was In2GaZn) 3.31 -0.24 -0.23", "O 122 (In3) 3.33 0.16 0.04", "O 154 (In2Ga) 3.36 0.15 -0.08", "Ga 52 (4 O) 3.44 -0.25 -0.11", "O 120 (In2Ga, was In3Ga) 3.48 0.21 -0.29", "O 82 (In2Ga2) 3.54 0.52 -0.04", "O 132 (In4) 3.58 -0.07 -0.17", "O 84 (In3) 3.64 -0.11 0.24", "In 34 (5 O) 3.76 -0.23 0.20", "In 25 (6 O) 3.87 -0.14 -0.01", "O 131 (In3) 3.90 -0.27 0.02", "Ga 50 (4 O) 3.96 -0.15 -0.03", "O 105 (In2GaZn) 3.98 -0.21 -0.22"]}, "initial-state_shifts_in_r²SCAN_of_the_cell's_101_O": {"mean_change_from_the_perfect_film_of_the_15_within_4_Å_eV": 0.0, "greatest_eV": {"here": 0.76, "at_the_same_sites_in_the_perfect_film": 0.93}, "number_over_+0.8_eV": {"here": 0, "at_the_same_sites_in_the_perfect_film": 1}}, "rough_addition_to_the_shifts_beside_the_defect_if_it_were_alone,_with_no_background_or_free_carriers,_as_a_point_charge_in_the_film's_calculated_static_permittivity_eV": -0.18, "mean_seconds_for_one_hole_on_16_vCPUs,_with_the_last_two_starting_from_r²SCAN's_orbitals": {"the start in PBEsol": 241, "r²SCAN": 384, "LAK": 528, "HSE06": 2597}, "run_times": ["r²SCAN ground state, with core levels and field gradients, in VASP, 2 runs (174 atoms): 529 to 605 s each on 16 vCPUs (AMD EPYC, Intel Xeon).", "single points with a core hole in r²SCAN, then LAK, then HSE06, in VASP, 4 runs (174 atoms): 2,424 to 4,655 s each on 16 vCPUs (AMD EPYC, Intel Xeon).", "LAK ground state, with core levels and field gradients, in VASP (174 atoms): 806 s on 16 vCPUs (AMD EPYC).", "HSE06 ground state, with core levels and field gradients, in VASP (174 atoms): 3,888 s on 16 vCPUs (AMD EPYC)."]}